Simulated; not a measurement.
{"formula": "GaVO2", "space_group": "C2/m", "property": "orbital make-up of the electronic states", "method": {"name": "r²SCAN+U (U = 1 eV on V), with Löwdin's projections of the states", "program": "our DFT code", "known_error": "In our tests on eleven compounds of Cr to Ni, VASP's U, which acts on other orbitals than our DFT code's, gave the d states 1 to 9 points more of the valence edge, in one made the lowest empty state another band's, and moved the d states' centre up by up to 0.4 eV and the anion's p down by up to 0.6 in the five where those were compared, while another choice of orbitals often changes a share by 10 to 60% of itself."}, "notes": ["Our DFT code projects the states on free atoms' orbitals, made orthogonal by Löwdin's method, and our own script averages over energy, so counts and shares are approximate.", "A shell's centre is the mean energy of the middle 80% of its filled states, over all its element's atoms, and its marks are the means around their 10% and 90% points. Its count includes its share of the bonds, so a formally empty shell has one too.", "What a shell has below the lowest energy that is counted, as in the 2s bands of N, O and F, is left out, so its count can be short.", "Energies are from the Fermi level, and states are counted down to −12 eV, or −17 for Ga 4s. A shell may have gaps between its marks, so its centre is a mean and needn't be a level. Weight in a distant band can pull a mark far out, and the centre too.", "The U lowers the filled states of the shell that it acts on and raises the empty ones, so these figures depend on its size.", "Densities of states are of both spins, and are converged to about 5%, except beside narrow peaks and in dips. Those at the Fermi level are averaged over about 0.1 eV, so beside a steep edge they take in its tail.", "The rest of the states lies in shells that aren't named, such as most elements' outer s, or in no orbital, as between the atoms. Most metals' empty p shells aren't projected on, so their neighbours' counts and shares take in part of that weight.", "The remaining notes are on the crystal's structure and ground state.", "r²SCAN+U can choose the wrong magnetic order, or give one to a crystal that really has none.", "With a U, an order of the d orbitals can distort a crystal far more than it really does."], "caution": "The crystal's structure or ground state is in some doubt; see the notes after the results.", "structure": {"cell": {"a": 5.069, "b": 2.898, "c": 6.461, "beta": 104.19}, "sites": [["Ga", "2a", 0, 0, 0], ["V", "2d", 0, 0.5, 0.5], ["O", "4i", 0.1063, 0, 0.326]], "relaxed_in": "r²SCAN+U (U = 1 eV on V)", "starting_structure": "a calculated one from the Alexandria database"}, "values": {"filled_shells": {"Ga 4s": {"electrons_per_atom": 0.9, "centre_eV": -6.36, "lower_mark_eV": -9.3, "upper_mark_eV": -2.0}, "Ga 4p": {"electrons_per_atom": 1.5, "centre_eV": -3.98, "lower_mark_eV": -8.2, "upper_mark_eV": -0.9}, "V 3d": {"electrons_per_atom": 3.1, "centre_eV": -3.01, "lower_mark_eV": -6.8, "upper_mark_eV": -0.6}, "O 2p": {"electrons_per_atom": 5.0, "centre_eV": -5.3, "lower_mark_eV": -7.2, "upper_mark_eV": -2.9}}, "states_at_the_fermi_level_per_eV_per_atom": 0.055, "mean_states_per_eV_per_atom_in_ranges_from_the_fermi_level": {"−1.5 to 0 eV": 0.38, "−0.3 to 0 eV": 0.065, "0 to 0.3 eV": 0.078, "0 to 1.5 eV": 0.26}, "shares_at_the_fermi_level_percent": {"Ga 4p": 32, "V 3d": 30, "Ga 4s": 21, "O 2p": 12, "the rest": 4}, "states_at_the_fermi_level_per_eV_per_atom_of_its_element": {"Ga 4s": 0.046, "Ga 4p": 0.071, "V 3d": 0.067, "O 2p": 0.013}}, "ground_state": {"method": "r²SCAN+U", "program": "our DFT code", "energy_above_hull_meV_per_atom": 179, "magnetic_order": "antiferromagnetic"}, "notes_on_the_results": {"notes": ["Within 1.5 eV of the Fermi level the density of states, per eV and atom and averaged over about 0.1 eV, is highest (0.98) at −0.90 eV. It stays above half of that from −1.08 to −0.53 eV. Within 1.5 eV of the Fermi level it is lowest (0.054) at −0.05 eV.", "The remaining notes are on the crystal's structure and ground state.", "The crystal's relaxation began in space group R-3m with 4 atoms in the primitive cell, and didn't keep that symmetry.", "The electrons with a U may settle in several states, and this is the lowest that a search found in this cell.", "The crystal comes out as a metal with its U, which suits insulators: a U favours moments, and an order of charges or orbitals that would open a gap can be missed."]}, "run_times": {"this_property": ["Our DFT code, r²SCAN+U single point with density of states (8 atoms, 1,183 k-points, 6,877-point k-mesh for the density of states, spin-polarised): 66 s on 16 vCPUs (AMD EPYC)."]}}